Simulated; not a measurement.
{"material": "amorphous SiO₂/largely crystalline HfO₂ with an oxide layer of 75% Ba and 25% Ca", "family": "dipole layers between amorphous silica and largely crystalline hafnia", "design": {"dopant": "Ca", "codopant": "Ba", "share": 75}, "added_cations_1e14_per_cm2": {"Ba": 5.44, "Ca": 1.81}, "method": "Learned potentials made this structure. NEP89 quenched the two films, and PET-MAD relaxed them, and then, with every mass set to 25 u, melted the middle of the stack at 5000 K, held it at 3200 K for 4.5 ps, cooled it to 1400 K in 9 ps and then to 100 K, and relaxed it. r²SCAN at 500 eV (PAW, Γ point, dipole correction) then relaxed it for up to 12 steps, towards 0.12 eV/Å. Atoms tagged 0 stayed where the potentials put them, and those tagged 2 moved as one body. The undoped stacks' and crystalline oxides' values were calculated beforehand in the DFT code, with the same PAW files. A threshold shift is the vacuum step of a blank, which is the same stack with a layer of HfO₂, less this stack's.", "check_against_measurements": "This method missed its check: for six elements, differences between mean shifts were 0.32 V off, where 0.25 was allowed and predicting no change gives 0.44. That supports a large change's direction, and not its size. The other quantities are unchecked. No measured shift was compared for Ba. No measured shift was compared for Ca.", "limits": "There is no silicon channel, gate metal or fixed charge, and the layer was put at the interface by hand. The potentials have no explicit long-range electrostatics. PET-MAD's energies favour large dipoles more than r²SCAN's do, so it probably exaggerates differences between layers. The slab's free faces can set its gap. The melt's height is fixed by an assumed volume for each oxide, which the added thickness mostly repeats.", "note": "This is one small glass. Its step scatters from glass to glass by 0.6 to 1.2 V, depending on the layer, so only the mean of many is a prediction. A state's shares are as the DFT code divides it among the atoms, and another division would give other shares.", "zero_of_the_shifts": "The blank only adds HfO₂ to HfO₂, which should shift nothing, yet its vacuum step lies 0.26 ± 0.05 V from that of the stack with no layer, for an unknown cause. So the zero of these shifts is unsure by about that much, and those from the blank were mostly more negative than the measured ones.", "threshold_shift_of_all_cells_V": {"mean": -1.33, "standard_error": 0.085, "cells": 128, "mean_from_the_stack_with_no_layer": -1.065}, "r2SCAN": {"vacuum_step_hafnia_less_silica_eV": 0.157, "slab_gap_eV": 3.201, "highest_filled_state_shares": {"Si": 0.01, "O": 0.94, "Hf": 0.03, "Ca": 0.0, "Ba": 0.02}, "lowest_empty_state_shares": {"Si": 0.13, "O": 0.59, "Hf": 0.01, "Ca": 0.08, "Ba": 0.19}, "threshold_shift_V": -2.09, "largest_force_left_eV_per_angstrom": 0.439, "dopants": {"Ba": {"effective_coordination_number": 4.73, "oxygen_bond_angstrom": 2.604, "share_of_its_oxygens_on_Si": 0.46, "share_of_its_oxygens_on_Hf": 0.65}, "Ca": {"effective_coordination_number": 4.12, "oxygen_bond_angstrom": 2.343, "share_of_its_oxygens_on_Si": 0.4, "share_of_its_oxygens_on_Hf": 0.6}}, "Si_O_Si_bridges": 43, "oxygens_on_one_Si": 11, "O_O_bonds": 0}, "structure_from_the_learned_potentials": {"cell_angstrom": [10.5, 10.5, 29.0], "elements": "Si O O O O Si Si O O O Si O Si O O Si Si O Si Si O O O O O O O Si O O Si O O O O O O O Si O Si Si O O Si O Si O O O O Si O O O O Si O O O Si O O Si O O Si O O Si Si Si O Hf Hf O O O O O O O O Hf O Hf O O O O O Hf O Hf O Hf O O O O O Hf Hf O O Hf Hf O O O O O Hf Hf O O O O Hf Hf O O O O Hf Hf O O O O Hf Hf O O Hf Hf O Hf Hf O O O Hf O Ca O Ba O Ba Ca O Ba O O Ba O O Ba Ba O", "tags": "0000010110110111001010101011001011000011011001010110110111100001101001002212221211111122212121211221211122121112221111221221121112222221122122111111111111111111", "positions_angstrom": [[2.89, 8.423, 5.612], [7.888, 6.806, 5.96], [8.286, 2.009, 6.939], [9.665, 8.575, 5.464], [4.387, 8.602, 5.037], [7.905, 0.512, 13.478], [6.776, 9.222, 8.494], [4.085, 3.12, 9.862], [7.57, 1.907, 14.198], [8.072, 8.752, 7.63], [10.381, 9.21, 13.182], [9.335, 6.084, 10.963], [1.938, 3.24, 6.679], [7.206, 0.005, 9.357], [8.905, 2.123, 17.046], [8.755, 5.212, 9.697], [1.843, 8.073, 8.153], [3.144, 2.26, 6.2], [8.591, 6.588, 12.391], [1.388, 6.0, 6.154], [6.379, 2.179, 10.361], [4.971, 0.527, 5.447], [0.804, 9.192, 11.86], [1.742, 9.541, 5.255], [2.469, 4.969, 10.559], [8.966, 5.626, 8.149], [7.132, 5.412, 9.988], [8.853, 2.334, 18.693], [0.643, 9.047, 7.612], [0.4, 2.81, 6.375], [10.208, 2.281, 9.789], [2.182, 4.626, 5.916], [3.264, 9.763, 11.131], [7.131, 9.968, 14.46], [7.006, 9.18, 5.202], [5.868, 2.868, 5.891], [1.496, 6.551, 7.686], [10.315, 5.756, 5.856], [2.176, 8.633, 11.188], [7.174, 0.366, 11.992], [8.16, 8.385, 6.036], [7.543, 1.003, 10.556], [9.086, 1.459, 10.667], [10.125, 0.452, 5.984], [8.85, 5.644, 6.525], [1.22, 2.57, 10.417], [0.329, 9.528, 6.074], [1.877, 8.044, 9.721], [4.987, 1.571, 7.951], [9.438, 3.722, 9.684], [2.691, 7.254, 12.027], [9.874, 1.693, 6.956], [9.447, 0.07, 13.268], [7.078, 7.171, 11.913], [2.157, 7.042, 5.177], [6.36, 8.027, 9.525], [6.331, 6.736, 10.514], [4.792, 6.327, 10.764], [9.392, 7.896, 12.99], [5.635, 9.435, 7.367], [4.702, 1.822, 6.358], [6.578, 3.609, 8.253], [3.113, 8.473, 7.229], [3.438, 5.844, 11.595], [0.656, 9.134, 14.573], [1.97, 3.516, 8.264], [2.434, 3.545, 9.801], [10.328, 1.296, 8.441], [8.047, 4.34, 6.061], [5.476, 2.658, 9.057], [7.188, 3.207, 6.783], [5.518, 9.542, 5.754], [3.606, 1.984, 22.136], [0.105, 0.514, 23.529], [5.297, 7.189, 18.935], [7.101, 1.983, 22.14], [5.35, 4.471, 23.905], [5.356, 6.912, 23.956], [5.336, 5.855, 20.347], [5.357, 9.72, 23.902], [1.866, 8.599, 20.218], [0.096, 5.861, 18.065], [8.831, 8.715, 20.254], [5.32, 2.032, 18.369], [3.591, 3.31, 18.296], [0.136, 4.658, 19.8], [0.102, 4.511, 21.948], [0.1, 7.235, 22.143], [0.11, 9.762, 21.944], [0.815, 0.229, 17.953], [1.858, 9.718, 23.899], [3.565, 4.629, 19.84], [3.603, 4.512, 21.95], [1.863, 1.969, 18.383], [0.103, 1.986, 22.142], [7.056, 4.637, 19.857], [0.046, 8.39, 18.401], [3.604, 7.232, 22.146], [8.851, 4.471, 23.904], [1.907, 0.638, 20.14], [7.108, 7.231, 22.137], [3.63, 10.035, 19.823], [1.902, 7.25, 18.457], [1.84, 5.825, 19.975], [1.858, 1.659, 23.952], [3.606, 0.513, 23.527], [5.73, 0.983, 15.379], [8.849, 6.915, 23.963], [10.473, 2.954, 18.666], [7.248, 3.077, 18.505], [8.787, 3.258, 20.286], [3.61, 9.757, 21.945], [7.104, 5.765, 23.532], [8.852, 3.101, 22.431], [6.823, 5.924, 18.188], [5.38, 8.643, 20.366], [3.71, 8.56, 18.4], [3.745, 6.013, 18.267], [7.102, 0.516, 23.531], [8.853, 8.351, 22.428], [5.478, 0.638, 19.934], [1.851, 4.467, 23.904], [8.857, 9.724, 23.896], [6.383, 0.547, 17.356], [7.116, 9.951, 19.776], [1.853, 8.348, 22.428], [8.82, 5.781, 19.95], [2.074, 7.504, 16.52], [5.332, 3.335, 20.215], [5.351, 1.664, 23.958], [5.352, 3.103, 22.43], [5.356, 8.349, 22.429], [1.847, 6.91, 23.958], [7.104, 9.761, 21.947], [0.099, 5.763, 23.534], [8.865, 7.239, 18.5], [1.892, 3.356, 20.268], [1.854, 3.101, 22.428], [3.6, 5.763, 23.535], [7.01, 8.478, 18.396], [8.851, 1.664, 23.958], [7.105, 4.509, 21.949], [0.271, 9.914, 19.759], [8.776, 0.743, 19.325], [2.534, 9.835, 16.366], [4.546, 9.868, 15.367], [4.886, 9.48, 12.782], [8.478, 5.512, 13.548], [6.311, 8.013, 15.906], [5.207, 3.116, 12.335], [1.935, 2.169, 16.421], [7.808, 3.975, 15.918], [4.804, 1.568, 13.681], [5.403, 2.759, 16.312], [3.268, 4.006, 15.79], [3.882, 4.893, 12.801], [3.623, 0.76, 18.164], [0.151, 6.652, 15.296], [9.383, 10.353, 16.384], [8.654, 7.427, 16.506]]}, "structure_after_r2SCAN": {"cell_angstrom": [10.5, 10.5, 29.0], "elements": "Si O O O O Si Si O O O Si O Si O O Si Si O Si Si O O O O O O O Si O O Si O O O O O O O Si O Si Si O O Si O Si O O O O Si O O O O Si O O O Si O O Si O O Si O O Si Si Si O Hf Hf O O O O O O O O Hf O Hf O O O O O Hf O Hf O Hf O O O O O Hf Hf O O Hf Hf O O O O O Hf Hf O O O O Hf Hf O O O O Hf Hf O O O O Hf Hf O O Hf Hf O Hf Hf O O O Hf O Ca O Ba O Ba Ca O Ba O O Ba O O Ba Ba O", "tags": "0000010110110111001010101011001011000011011001010110110111100001101001002212221211111122212121211221211122121112221111221221121112222221122122111111111111111111", "positions_angstrom": [[2.89, 8.423, 5.612], [7.888, 6.806, 5.96], [8.286, 2.009, 6.939], [9.665, 8.575, 5.464], [4.387, 8.602, 5.037], [8.104, 0.649, 13.308], [6.776, 9.222, 8.494], [4.083, 3.096, 9.803], [7.869, 2.204, 13.486], [8.072, 8.752, 7.63], [10.434, 9.142, 13.071], [9.312, 6.099, 10.966], [1.938, 3.24, 6.679], [7.206, 0.057, 9.258], [9.209, 1.99, 16.764], [8.76, 5.209, 9.696], [1.843, 8.073, 8.153], [3.144, 2.26, 6.2], [8.537, 6.624, 12.351], [1.388, 6.0, 6.154], [6.38, 2.142, 10.383], [4.971, 0.527, 5.447], [0.748, 8.96, 11.693], [1.742, 9.541, 5.255], [2.479, 4.854, 10.658], [8.966, 5.626, 8.149], [7.14, 5.412, 9.95], [9.233, 2.276, 18.411], [0.643, 9.047, 7.612], [0.4, 2.81, 6.375], [10.215, 2.279, 9.785], [2.182, 4.626, 5.916], [3.283, 9.632, 11.306], [7.446, 10.263, 14.518], [7.006, 9.18, 5.202], [5.868, 2.868, 5.891], [1.496, 6.551, 7.686], [10.315, 5.756, 5.856], [2.228, 8.48, 11.224], [7.308, 0.171, 11.901], [8.16, 8.385, 6.036], [7.558, 0.97, 10.522], [9.091, 1.451, 10.63], [10.125, 0.452, 5.984], [8.85, 5.644, 6.525], [1.228, 2.51, 10.4], [0.329, 9.528, 6.074], [2.024, 7.99, 9.698], [4.987, 1.571, 7.951], [9.462, 3.734, 9.689], [2.717, 7.088, 12.056], [9.874, 1.693, 6.956], [9.64, 0.097, 13.179], [6.996, 7.134, 11.887], [2.157, 7.042, 5.177], [6.384, 8.041, 9.526], [6.3, 6.712, 10.459], [4.746, 6.319, 10.595], [9.242, 7.972, 12.964], [5.635, 9.435, 7.367], [4.702, 1.822, 6.358], [6.578, 3.609, 8.253], [3.113, 8.473, 7.229], [3.546, 5.728, 11.593], [0.838, 8.959, 14.366], [1.97, 3.516, 8.264], [2.451, 3.485, 9.808], [10.328, 1.296, 8.441], [8.047, 4.34, 6.061], [5.484, 2.647, 9.074], [7.188, 3.207, 6.783], [5.518, 9.542, 5.754], [3.97, 1.986, 21.804], [0.469, 0.516, 23.197], [5.652, 7.184, 18.515], [7.465, 1.986, 21.808], [5.715, 4.473, 23.574], [5.72, 6.915, 23.625], [5.724, 5.89, 19.975], [5.721, 9.723, 23.57], [2.204, 8.603, 19.922], [0.475, 5.858, 17.852], [9.184, 8.711, 19.874], [5.7, 2.057, 18.242], [4.033, 3.266, 18.095], [0.487, 4.598, 19.509], [0.466, 4.514, 21.617], [0.464, 7.237, 21.812], [0.475, 9.765, 21.613], [1.276, 0.277, 17.536], [2.222, 9.72, 23.568], [3.936, 4.65, 19.564], [3.967, 4.515, 21.618], [2.241, 2.054, 17.966], [0.468, 1.989, 21.811], [7.421, 4.655, 19.523], [0.465, 8.434, 18.068], [3.968, 7.235, 21.814], [9.216, 4.474, 23.572], [2.306, 0.658, 19.776], [7.472, 7.233, 21.806], [3.967, 10.034, 19.486], [2.224, 7.175, 18.242], [2.207, 5.82, 19.747], [2.222, 1.662, 23.62], [3.97, 0.516, 23.195], [5.82, 0.568, 15.576], [9.214, 6.918, 23.632], [10.814, 2.912, 18.344], [7.626, 3.012, 18.251], [9.178, 3.275, 19.967], [3.974, 9.76, 21.613], [7.468, 5.767, 23.201], [9.216, 3.104, 22.099], [7.074, 5.77, 17.731], [5.758, 8.635, 19.964], [3.968, 8.511, 18.106], [4.072, 5.96, 17.959], [7.467, 0.518, 23.2], [9.217, 8.353, 22.096], [5.738, 0.645, 19.734], [2.215, 4.47, 23.573], [9.222, 9.726, 23.565], [6.837, 0.368, 17.448], [7.412, 9.914, 19.345], [2.217, 8.351, 22.096], [9.142, 5.79, 19.631], [2.422, 7.221, 16.241], [5.727, 3.363, 19.943], [5.716, 1.667, 23.627], [5.717, 3.106, 22.099], [5.721, 8.352, 22.098], [2.212, 6.912, 23.626], [7.468, 9.763, 21.616], [0.463, 5.766, 23.202], [9.292, 7.26, 18.245], [2.239, 3.354, 19.897], [2.218, 3.104, 22.097], [3.965, 5.765, 23.204], [7.403, 8.335, 18.002], [9.216, 1.666, 23.626], [7.469, 4.511, 21.618], [0.661, 9.973, 19.434], [9.219, 0.715, 19.074], [2.841, 9.447, 16.147], [4.938, 9.311, 15.346], [5.095, 9.322, 12.745], [8.383, 5.603, 13.55], [7.059, 7.52, 15.281], [5.624, 2.888, 12.706], [2.152, 2.889, 16.215], [8.102, 3.798, 15.686], [5.114, 1.151, 13.783], [5.804, 2.562, 16.143], [3.84, 4.439, 15.82], [4.199, 4.848, 12.767], [4.049, 0.732, 17.648], [0.582, 6.343, 15.025], [9.73, 10.19, 16.184], [9.187, 7.332, 16.235]]}, "run_times": ["melt and quench of 2 cells with the learned potential PET-MAD, 64 runs (160 atoms): 2,040 to 4,809 s each on 4 vCPUs (AMD EPYC, Intel Xeon).", "r²SCAN relaxation, 128 runs (160 atoms): 93 to 1,182 s each on 16 vCPUs (AMD EPYC, Intel Xeon).", "HSE06 single point, 4 runs (160 atoms): 399 to 710 s each on 16 vCPUs (AMD EPYC, Intel Xeon)."]}